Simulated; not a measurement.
{"property": "binding energies and charge levels of a defect pair", "host": "wurtzite GaN", "formula": "GaN", "space_group": "P6_3mc", "defect": "Be on a site of Ga next to an interstitial Li", "symbol": "Be_Ga–Li_i", "method": "The defects' values and the gaps are calculated by DFT, and not measured. The main ones are the hybrid HSE06's, with r²SCAN's beside them where those were obtained. The program is the DFT code, a plane-wave PAW code, at 420 eV, with one mean-value k-point in each supercell. In every functional the cell is held at r²SCAN's lattice, and the host's sites and the distances between them are r²SCAN's. At each charge r²SCAN relaxed many starts in the small cell (sites, bonds made or broken, spins and random moves), and the best of those in the main cell. HSE06 then relaxed the best few at the charges that might be stable, with further starts where a carrier might settle on one atom. Charged cells have Kumagai and Oba's correction (Phys. Rev. B 89, 195205), by our own code, with the static permittivity. Band edges are the perfect crystal's in the same functional, a hybrid's from a coarse mesh plus r²SCAN's change to a fine one, and they aren't shifted to the measured gap. As a check of the size, r²SCAN's lowest structures were relaxed again in the large cell. There is no spin–orbit coupling, dispersion term or vibrational energy. Each run's spin is collinear and fixed. Open shells with no net spin were tried only on dangling bonds in a covalent crystal, or where some moments had turned over by themselves. Holes on separate anions were mostly tried only with parallel spins, so their net spin is undecided.", "known_error": "Against 60 measured levels of pairs, most of them in Si and none a deep one in an oxide, this method's HSE06 missed by 0.09 eV on average and by at most 0.42, so close levels or spins may be in the wrong order, and 14 of the 60 came out metastable or at or beyond a band's edge. Against 18 measured binding energies HSE06 missed by 0.21 eV on average and by at most 0.74, nearly always binding too strongly. Other functionals' values weren't checked against measurements. Levels in wide-gap oxides and nitrides are probably less sure, since they move with the share of exact exchange. The large cell moved about 95% of r²SCAN's levels and bindings by 0.09 eV or less, though it tends to move a layered host's further. Searching 61 defects again, with three times the random moves, found a lower state in HSE06 for 5 of them, by 0.2 to 0.5 eV, and at 7 of 183 stable charges.", "definitions": "The two parts are nearest neighbours of their kinds of site, and an interstitial lies beside its partner or on an atom beside it. A binding energy is the separate parts' energy less the pair's, so it's positive where they attract. At a fixed charge the parts share it in the cheapest way that their counted states allow, which may leave a hole (h⁺) or an electron (e⁻) to the crystal. At a given Fermi level each has its own stable charge, and electrons come and go at that level. A neutral defect is the lowest of its neutral state and its charged ones with their carriers given to the crystal, at the band's edge or self-trapped. Each charge has the lowest sites, shape and spin that were found for it, so a level may join states on unlike sites. Levels are thermodynamic. Stable charges, structures and unlabelled values are HSE06's. A level at or just beyond an edge is of a localised state, and may lie inside the real gap, above all where HSE06's is too narrow. Another functional's values are for the same charges, from its own valence band, and may lie outside its own gap. They're left out where no such state was obtained in it, or its lowest isn't counted. A state isn't counted if a carrier has over 30% of its weight spread on the far half of the atoms, so shallow, hydrogen-like levels are missing, and such a donor or acceptor shows as charged across the gap. Nor is one in which the host breaks down at an extreme charge, by joining its anions with more holes than the parts bring or by further atoms leaving their sites, though most that have a milder charge's shape do count, as do most pairs with v_O at +2. Such states weren't searched in full. A state's energy is its cell's less the perfect cell's, with its electrons exchanged at the valence band's top and no reservoir for its atoms. Its nearest atoms are in Å from its middle. An atom's moment is the spin in its share of the cell, which can be a neighbour's dangling bond's. A small v is a vacancy.", "notes_with_values_in_HSE06_unless_they_name_another_method": [], "band_gap_eV": {"HSE06": 3.2, "r2SCAN": 2.35}, "binding_energies": {"at_fixed_charge": [{"reaction": "Be_Ga(-1) + Li_i(+1) → Be_Ga–Li_i(0)", "binding_eV": {"HSE06": 0.87, "r2SCAN": 0.84, "r2SCAN_in_the_large_cell": 0.83}}], "by_fermi_level_in_HSE06": [{"fermi_level": "the valence band's top", "reaction": "Be_Ga(0) + Li_i(+1) + e⁻ → Be_Ga–Li_i(0)", "binding_eV": {"HSE06": 0.46}}, {"fermi_level": "mid-gap", "reaction": "Be_Ga(-1) + Li_i(+1) → Be_Ga–Li_i(0)", "binding_eV": {"HSE06": 0.87}}, {"fermi_level": "the conduction band's bottom", "reaction": "Be_Ga(-1) + Li_i(+1) → Be_Ga–Li_i(0)", "binding_eV": {"HSE06": 0.87}}], "between_neutral_defects_in_HSE06": {"binding_eV": {"HSE06": 3.66}, "with_their_carriers_in_the_crystal": ["Li_i(+1)"]}}, "stable_charges_in_HSE06": [0], "charge_transition_levels": [], "parts_alone": {"Be_Ga": {"stable_charges_in_HSE06": [0, -1], "charge_transition_levels": [{"transition": "(0/-1)", "above_valence_band_eV": {"HSE06": 0.41, "r2SCAN": -0.09}, "below_conduction_band_in_HSE06_eV": 2.79}]}, "Li_i": {"stable_charges_in_HSE06": [1], "charge_transition_levels": []}}, "states": [{"method": "HSE06", "charge": 1, "stable_for_fermi_levels_eV": null, "net_spin_μB": 1, "structure": "One Be lies 0.50 Å from a 4-fold site of Ga, with 3 N at 1.65 to 1.76 Å and 1 Li at 2.20 Å. One Li lies between the sites, with 4 N at 1.89 to 2.27 Å, 1 Be at 2.20 Å and 5 Ga at 2.26 to 2.61 Å. Those two atoms are 2.20 Å apart. Its largest moments, in μB, are 0.79 on N.", "energy_eV": {"HSE06": 3485.8}, "of_which_Kumagai_Oba_correction_eV": 0.108}, {"method": "HSE06", "charge": 0, "stable_for_fermi_levels_eV": [0.0, 3.2], "net_spin_μB": 0, "structure": "One Be lies on a 4-fold site of Ga, with 4 N at 1.71 to 1.98 Å and 1 Li at 2.09 Å. One Li lies between the sites, with 5 N at 1.87 to 2.29 Å, 1 Be at 2.09 Å and 5 Ga at 2.27 to 2.61 Å. Those two atoms are 2.09 Å apart.", "energy_eV": {"HSE06": 3485.684}, "of_which_Kumagai_Oba_correction_eV": 0, "nearest_atoms": ["Be -0.77 0.45 -0.54", "Li 0.77 -0.45 0.54", "N -2.18 1.26 -1.06", "N 0.84 1.22 -1.02", "N -0.64 -1.34 -1.02", "N -0.66 0.38 1.43", "N 0.91 -2.33 1.47", "N 2.47 0.37 1.47", "Ga 2.57 0.44 -0.53", "Ga 0.91 -2.45 -0.53", "Ga -0.72 -1.44 2.17", "Ga 0.89 1.35 2.17", "N 2.51 -1.45 -1.08", "Ga 2.54 -1.47 2.16"], "next_state_found": {"method": "HSE06", "higher_by_eV": {"HSE06": 0.18}, "net_spin_μB": 0, "structure": "One Be lies on a 4-fold site of Ga, with 4 N at 1.76 to 1.94 Å and 1 Li at 2.26 Å. One Li lies between the sites, with 3 N at 1.85 to 1.97 Å, 1 Be at 2.26 Å and 5 Ga at 2.32 to 2.43 Å. Those two atoms are 2.26 Å apart."}}], "search": {"charges_tried": [-2, -1, 0, 1, 2], "r2SCAN_relaxations_in_the_small_cell": 275, "r2SCAN_relaxations_in_the_main_cell": 25, "HSE06_relaxations": 8}, "host_crystal": {"lattice": "relaxed in r²SCAN", "primitive_cell_Å": ["3.1830 0.0000 0.0000", "-1.5915 2.7566 0.0000", "0.0000 0.0000 5.1833"], "atoms_Å": ["Ga 0.0000 1.8377 0.0001", "Ga 1.5915 0.9189 2.5917", "N 0.0000 1.8377 1.9530", "N 1.5915 0.9189 4.5447"], "static_permittivity_in_r2SCAN_xx_yy_zz": [9.6, 9.6, 10.6], "supercells": {"small": {"atoms": 72, "nearest_image_Å": 9.9}, "main": {"atoms": 156, "nearest_image_Å": 12.6, "matrix": [[3, -1, 1], [-2, -3, 2], [1, -2, -2]], "k_point": [0.23, 0.27, 0.25]}, "large": {"atoms": 312, "nearest_image_Å": 16.4}}}, "run_times": ["search of many r²SCAN relaxations, four at a time, in the small cell, 9 runs (72 to 73 atoms): 746 to 1,440 s each on 16 vCPUs (AMD EPYC).", "r²SCAN relaxation, in the main cell, 26 runs: 49 to 457 s each on 8 vCPUs (AMD EPYC, Intel Xeon).", "HSE06 band edges, in the primitive cell (4 atoms): 11 s on 32 vCPUs (AMD EPYC).", "r²SCAN band edges, in the primitive cell, 2 runs (4 atoms): 6 to 9 s each on 32 vCPUs (AMD EPYC).", "HSE06 relaxation, in the main cell, 9 runs: 6 to 21 s each on one H100.", "r²SCAN relaxation, in the large cell: 58 s on 32 vCPUs (AMD EPYC).", "r²SCAN relaxation, in the large cell, 2 runs: 7 to 13 s each on one H100."]}